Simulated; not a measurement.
{"material": "amorphous Si₇₁H₂₀O₉ at 2.176 g/cm³", "family": "covalent amorphous films", "design": {"base": "Si", "second": "O", "second_percent": 9, "third": "H", "third_percent": 20, "fourth": null, "fourth_percent": 0, "packing": 96}, "nominal_atomic_percent": {"H": 20.0, "O": 9.0, "Si": 71.0}, "method": "One cell of this glass, which learned potentials quenched from the melt and DFT then relaxed. One cell's values scatter about the glass's. Springs hindered gas molecules from forming while it was hot, and O from bonding to C or H. The density is an input. So fast a quench leaves far more dangling bonds than a real film has, and the composition may really crystallise or unmix. VASP then calculated the cells in r²SCAN+rVV10 at one k-point, without spin. A cell counts as relaxed if no force is over 0.15 eV/Å. A learned potential proposes how the ions follow a strain or a field, and directions in which it slides are pinned. That can leave one cell's modulus a fifth too high. The moduli are Voigt's averages, an upper bound. Neighbours are counted within 0.4 Å of the sum of their covalent radii but not across four-membered rings, and their means are over the atoms other than hydrogen. The mean bond length averages each kind of bond's median, and leaves out bonds to hydrogen. The formation energy is from the elements' crystals and molecules, whose runs had their own cutoff and k-meshes, with no correction. The electrons' responses are plain r²SCAN's. The spectrum is of independent electrons on a finer mesh, with the empty bands raised by HSE06's shift. The index is at 633 nm, from ε∞ in a finite field, with that spectrum's dispersion. A defect's absorption can pull a cell's index below √ε∞.", "check_against_measurements": {"summary": "Against measurements on deposited films, at their measured densities, this method's mean error, and its root-mean-square error in a change, were: Young's modulus 15% high and 31% (9 cases, and 4 with no value); index 31% high and 76% (10 cases, and 7 with no value); dielectric constant κ 4% low and 23% (13 cases, and 1 with no value). Over amorphous materials of all sorts, they were 1% high and 2% for 50 bond lengths, and 1% high and 13% for 53 coordination numbers. The index did no better than predicting no change. No formation energy or thermal conductivity was compared.", "properties": {"Young's modulus": {"bar": "missed, with an error in a change of 31%, against a bar of 22% and 143% for predicting no change", "least_change_taken_as_resolved": "37%"}, "dielectric constant κ": {"bar": "missed, with an error in a change of 23%, against a bar of 15% and 40% for predicting no change", "least_change_taken_as_resolved": "27%"}, "mean bond length": {"bar": "missed, with an error in a change of 2.7% among films, against a bar of 2% and 22% for predicting no change", "least_change_taken_as_resolved": "4%"}, "mean coordination number": {"bar": "missed, with an error in a change of 13% (15% among films), against a bar of 10% and 69% for predicting no change", "least_change_taken_as_resolved": "17%"}}, "failed": {"refractive index": "an error in a change of 76%, against a bar of 3.5% and 18% for predicting no change"}}, "atoms_in_the_cell": {"H": 24, "O": 11, "Si": 85}, "density_g_per_cm3": 2.176, "youngs_modulus_gpa": 92.079, "mean_coordination": 3.75, "mean_bond_length_angstrom": 2.262, "formation_energy_ev_per_atom": -0.194, "pressure_gpa": 1.206, "bulk_modulus_gpa": 59.048, "shear_modulus_gpa": 37.125, "failures": [], "structure_from_the_learned_potential": {"cubic_cell_side_angstrom": 12.545, "positions_angstrom": {"H": [[1.262, 10.233, 10.902], [5.738, 3.7, 11.132], [5.291, 9.288, 12.243], [6.736, 3.355, 0.871], [2.144, 2.462, 0.743], [5.024, 10.874, 10.818], [8.521, 3.347, 3.422], [1.561, 10.546, 4.067], [10.502, 6.764, 1.584], [1.965, 7.571, 9.96], [4.193, 6.688, 4.639], [5.112, 0.592, 10.632], [1.267, 6.384, 2.657], [1.464, 11.41, 12.484], [8.26, 10.707, 11.102], [6.775, 1.929, 10.844], [12.061, 11.691, 11.886], [4.497, 2.295, 12.197], [4.574, 0.491, 1.863], [8.143, 1.295, 1.381], [9.39, 1.03, 3.624], [12.151, 4.794, 1.632], [6.8, 12.248, 10.301], [7.238, 12.0, 2.402]], "O": [[5.91, 1.054, 3.729], [5.966, 7.144, 1.008], [2.663, 4.766, 4.178], [4.302, 8.637, 2.408], [2.92, 4.513, 1.478], [1.33, 5.609, 12.186], [3.31, 6.993, 0.715], [4.563, 3.284, 3.188], [3.758, 5.098, 11.494], [4.6, 5.928, 2.757], [5.02, 11.122, 3.234]], "Si": [[12.11, 8.575, 6.09], [8.312, 0.827, 8.251], [0.71, 7.592, 3.331], [4.207, 10.468, 9.657], [6.223, 5.251, 6.7], [12.316, 8.551, 12.222], [10.91, 5.225, 11.316], [1.885, 5.5, 5.441], [9.144, 9.685, 5.075], [9.704, 10.922, 1.147], [1.367, 1.977, 8.675], [3.418, 7.377, 7.48], [12.185, 4.998, 5.483], [10.574, 7.073, 0.125], [4.548, 7.198, 1.744], [0.516, 7.911, 10.039], [7.828, 4.347, 0.636], [11.308, 6.935, 4.542], [8.705, 0.355, 0.375], [2.658, 9.991, 4.925], [5.322, 5.105, 10.957], [3.669, 4.608, 2.922], [2.832, 5.531, 0.199], [6.81, 6.297, 12.391], [2.728, 5.067, 7.584], [3.066, 2.694, 7.274], [1.093, 2.324, 12.252], [4.175, 12.001, 0.894], [9.35, 4.248, 7.514], [11.147, 10.507, 11.863], [11.541, 10.773, 2.638], [4.11, 0.98, 11.633], [4.568, 9.608, 3.709], [8.467, 7.941, 12.11], [0.726, 1.249, 4.344], [8.615, 8.194, 6.84], [11.299, 3.659, 2.086], [0.973, 4.225, 8.991], [2.023, 11.192, 10.06], [1.937, 11.31, 1.337], [6.199, 2.912, 6.192], [7.967, 4.385, 9.405], [7.006, 11.494, 7.59], [11.631, 4.729, 7.721], [9.128, 4.404, 2.558], [1.054, 11.281, 7.972], [10.039, 8.032, 8.629], [5.081, 1.823, 8.004], [0.662, 9.308, 1.743], [2.882, 1.313, 5.33], [6.121, 5.959, 8.989], [10.025, 1.616, 4.843], [0.544, 4.417, 11.319], [9.164, 3.719, 11.335], [10.435, 10.513, 9.651], [5.915, 10.422, 0.424], [6.882, 2.3, 9.412], [11.435, 6.368, 9.344], [2.925, 11.73, 6.475], [8.581, 9.08, 10.072], [8.401, 5.936, 6.167], [5.041, 8.296, 8.94], [1.764, 7.93, 5.579], [10.135, 1.524, 11.535], [11.734, 1.735, 0.781], [10.306, 0.337, 9.402], [12.22, 9.368, 8.372], [7.242, 11.712, 11.605], [6.269, 8.765, 4.963], [11.652, 0.18, 5.708], [4.987, 6.997, 5.838], [11.32, 10.5, 4.976], [2.035, 0.933, 10.64], [8.506, 2.319, 6.457], [12.177, 0.577, 7.959], [7.074, 9.255, 8.299], [7.225, 10.907, 5.405], [11.797, 3.061, 4.254], [4.765, 12.001, 7.919], [0.264, 0.176, 2.277], [7.907, 9.394, 1.336], [9.115, 6.32, 3.94], [8.061, 8.36, 3.463], [6.34, 12.044, 3.57], [4.898, 2.17, 4.354]]}}, "structure_relaxed_by_dft": {"cubic_cell_side_angstrom": 12.545, "positions_angstrom": {"H": [[1.158, 10.243, 10.876], [5.765, 3.688, 11.156], [5.292, 9.238, 12.213], [6.747, 3.3, 0.836], [2.164, 2.454, 0.741], [5.005, 10.933, 10.871], [8.494, 3.304, 3.433], [1.56, 10.651, 4.055], [10.542, 6.748, 1.59], [2.02, 7.57, 10.021], [4.164, 6.67, 4.698], [5.122, 0.634, 10.653], [1.211, 6.348, 2.575], [1.432, 11.432, 12.465], [8.306, 10.768, 11.124], [6.821, 1.945, 10.881], [12.035, 11.709, 11.906], [4.436, 2.343, 12.193], [4.563, 0.48, 1.871], [8.15, 1.337, 1.379], [9.44, 1.022, 3.586], [12.122, 4.795, 1.605], [6.778, 12.274, 10.309], [7.307, 11.991, 2.443]], "O": [[5.931, 1.047, 3.714], [5.97, 7.108, 1.049], [2.635, 4.723, 4.185], [4.297, 8.66, 2.395], [2.924, 4.507, 1.494], [1.34, 5.614, 12.185], [3.323, 6.99, 0.715], [4.583, 3.291, 3.212], [3.771, 5.065, 11.526], [4.559, 5.95, 2.808], [5.05, 11.117, 3.216]], "Si": [[12.129, 8.56, 6.045], [8.298, 0.845, 8.253], [0.699, 7.574, 3.259], [4.19, 10.467, 9.73], [6.221, 5.266, 6.714], [12.312, 8.564, 12.194], [10.912, 5.234, 11.298], [1.914, 5.499, 5.464], [9.123, 9.678, 5.058], [9.68, 10.925, 1.133], [1.364, 1.986, 8.673], [3.346, 7.442, 7.532], [12.201, 5.016, 5.475], [10.577, 7.073, 0.131], [4.541, 7.202, 1.769], [0.573, 7.925, 10.038], [7.832, 4.306, 0.625], [11.303, 6.931, 4.497], [8.677, 0.374, 0.374], [2.619, 10.005, 4.899], [5.329, 5.09, 10.995], [3.662, 4.599, 2.945], [2.837, 5.526, 0.217], [6.814, 6.281, 12.426], [2.769, 5.08, 7.612], [3.079, 2.701, 7.293], [1.099, 2.323, 12.255], [4.157, 12.01, 0.874], [9.369, 4.247, 7.505], [11.132, 10.512, 11.838], [11.516, 10.768, 2.624], [4.09, 1.013, 11.627], [4.537, 9.63, 3.704], [8.46, 7.93, 12.137], [0.755, 1.242, 4.345], [8.632, 8.2, 6.837], [11.293, 3.656, 2.091], [0.991, 4.24, 8.982], [1.998, 11.18, 10.088], [1.926, 11.314, 1.314], [6.202, 2.908, 6.221], [7.982, 4.383, 9.399], [6.987, 11.512, 7.608], [11.644, 4.746, 7.706], [9.105, 4.361, 2.566], [1.085, 11.321, 7.968], [10.052, 8.03, 8.639], [5.075, 1.822, 8.055], [0.647, 9.314, 1.711], [2.908, 1.319, 5.343], [6.079, 5.949, 9.015], [10.049, 1.612, 4.821], [0.564, 4.427, 11.308], [9.182, 3.701, 11.322], [10.428, 10.472, 9.622], [5.885, 10.405, 0.377], [6.881, 2.316, 9.443], [11.503, 6.388, 9.331], [2.952, 11.724, 6.461], [8.592, 9.004, 10.083], [8.409, 5.935, 6.167], [5.059, 8.326, 8.902], [1.743, 7.912, 5.44], [10.142, 1.498, 11.526], [11.727, 1.729, 0.778], [10.312, 0.31, 9.371], [12.306, 9.363, 8.325], [7.235, 11.71, 11.592], [6.225, 8.76, 4.967], [11.667, 0.159, 5.691], [4.946, 7.014, 5.895], [11.297, 10.484, 4.971], [2.012, 0.918, 10.631], [8.519, 2.315, 6.437], [12.179, 0.597, 7.935], [7.111, 9.274, 8.293], [7.206, 10.887, 5.435], [11.827, 3.065, 4.256], [4.748, 11.982, 7.965], [0.252, 0.165, 2.277], [7.87, 9.402, 1.343], [9.108, 6.303, 3.922], [8.025, 8.349, 3.46], [6.371, 12.033, 3.586], [4.93, 2.162, 4.365]]}}, "run_times": ["melt and quenches on learned NEPs in LAMMPS, and an anneal on PET-MAD-S 1.6, 6 runs (114 to 120 atoms): 4,123 to 5,601 s each on 4 vCPUs (AMD EPYC).", "r²SCAN+rVV10 relaxation in VASP, 6 runs (114 to 120 atoms): 715 to 2,314 s each on 16 vCPUs (AMD EPYC).", "r²SCAN response to a field in VASP, 4 runs (114 to 120 atoms): 1,609 to 2,254 s each on 16 vCPUs (AMD EPYC).", "r²SCAN+rVV10 force constants in VASP, 4 runs (114 to 120 atoms): 877 to 1,427 s each on 16 vCPUs (AMD EPYC, Intel Xeon).", "r²SCAN+rVV10 elastic constants in VASP, 6 runs (114 to 120 atoms): 1,244 to 2,310 s each on 16 vCPUs (AMD EPYC).", "HSE06 levels in VASP, 4 runs (114 to 120 atoms): 103 to 400 s each on 16 vCPUs (AMD EPYC, Intel Xeon).", "r²SCAN optical spectrum in VASP, 4 runs (114 to 120 atoms): 658 to 1,152 s each on 16 vCPUs (AMD EPYC)."]}